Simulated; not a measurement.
{"step": "WO2* → WO* + O*", "covered_by": "O*, 15 in the cell, or 12.1 a nm²", "face": "tetragonal WSi₂(112)", "about": "Part of a network of reactions for the thermal atomic layer deposition of WSi2 on itself. The slab was cut from the crystal at rev-vdW-DF2's lattice (a = 3.226, c = 7.858 Å), and is 8.4 Å thick, with its lowest 57% of atoms held and Si outermost. In rev-vdW-DF2 it had the lowest surface energy of 19 endings of 9 low-index faces that aren't polar, each in its smallest cell, at chemical potentials midway between those of the film's equilibria with its two neighbouring solids. In rev-vdW-DF2's tests of this slab with Cl, CO and an adatom, a finer k-mesh than the energies' moved an energy of adsorption by up to 0.005 eV (0.3%), a wider cell (where the site was the same) by 0.04 eV (2.4%), and more held layers by 0.09 eV (5.5%), where the percentages are of those energies' mean size. Its outer atoms shift off their symmetric places, in patterns that lie within 0.02 eV a cell of one another. The film is taken to be this form of the crystal, though it may grow in another, or be amorphous.", "method": "Plane-wave PAW DFT in our DFT code. rev-vdW-DF2 made the structures and vibrations, from starts that learned potentials proposed, and r²SCAN+rVV10, optB88-vdW and RPBE are single points on those structures. optB88-vdW is close kin to rev-vdW-DF2, so their agreement shows little. RPBE has no dispersion, so it binds large fragments too weakly, to the slab and to each other. A star marks what is adsorbed. Energies are electronic, with no zero-point energy unless they say so. PET-MAD ran with D3 dispersion. The slab is W24Si60, with its lowest 48 atoms held, in a cell of 1.24 nm² by 25 Å, with a dipole correction. Its k-mesh is 2×2 shifted for structures and 3×3 for energies, which are extrapolated from a Gaussian smearing of 0.2 eV. Each energy had a search for lower electronic states. rev-vdW-DF2's also tested for a magnet, and the other methods have spin only where it found one. In a bond or a structure the slab's atoms are marked (s) and the layer's (l), and z is from the slab's highest atom under the layer alone. Atoms count as bonded within 1.22 times the sum of their covalent radii plus 0.1 Å, and hollows of different stacking aren't told apart. Wavenumbers are with the slab held still, so by the reduced mass the stretch of a bond to one of its atoms is too low, by up to about half where that atom is much the lighter. The layer is held still too, so the stretch of a heavy atom's bond to one of its light atoms can be several times too low. The layer's copies are spectators, and whatever the equation names is added to them. Every structure has that same count, which stay whole on the slab but are arranged anew, and its energy is taken against the layer alone, as its own search arranged it, which needn't be the lowest way. What is added can squeeze the spectators into the rest of a small cell, which can cost more than on a wide face at this coverage. Only a metal atom that is added, bare or in a complex, may bond to spectators, and not if one of its ligands is their like. Any other bond to one counts as another species, and so as another step. Whether such a layer would form, or last at a process's temperature, isn't tested here. Each reactant and product is at its lowest found, in a cell of its own with the whole layer.", "the_layer_alone_in_rev-vdW-DF2": {"copies_by_their_bonds": {"O to 2 Si": 9, "O to 2 Si and 1 W": 6}, "copies_under_a_slab_atom": 3, "it_rebuilds_the_face": "It moves atoms of the slab by up to about 1.4 Å."}, "search": "The learned potential PET-MAD began 18 scans and 40 guesses with the bonds half made, tried tops in 32 further arrangements of the spectators, and refined the lowest. DFT tried 3 of its lowest paths, and a lower one may exist. Moves between sites, of the spectators too, are taken to be faster than the step.", "known_errors": ["Against 15 barriers of small molecules on Ru, Rh, Ir and NiAl, derived from measurements (three are those of functionals that match molecular beams, one of them RPBE), the mean absolute error was 0.41 eV (46% of the mean size) in rev-vdW-DF2, 0.50 (55%) in r²SCAN+rVV10, 0.35 (39%) in optB88-vdW and 0.16 (18%) in RPBE. On average rev-vdW-DF2 put the 7 from the gas 0.56 eV (77%) too low, the 5 splittings on the surface 0.29 eV (31%) too low and the 3 recombinations 0.28 eV (22%) too high. In rev-vdW-DF2, 29 differences between them of over 0.2 eV (0.87 on average) were 58% off, and 86% had the right sign. So rev-vdW-DF2 missed our pass mark (0.2 eV and 25%, with differences under 50% off and 85% right in sign). RPBE met it. Trends between faces are barely tested. No measured case had a halogen, a precursor or a large ligand, or was on Mo or a silicide.", "In all 26 whole reactions that were checked against tabulated enthalpies (of metal halides, carbonyls and RuO₄), all four methods put the way from the gaseous precursor to the film too far uphill, by a mean 1.6 to 1.9 eV a molecule (47% to 57% of the mean size). Their spread doesn't show this error, and how it's shared among the steps is unknown.", "That check is of clean faces. Among spectators only two values were checked, water's binding among O on Ru and CO's barrier to burning among O on Rh (with 0.44 of a layer, against the measured 0.5), and the mean absolute error was 0.18 eV (20% of the mean size) in rev-vdW-DF2, 0.33 (37%) in r²SCAN+rVV10, 0.18 (21%) in optB88-vdW and 0.27 (30%) in RPBE. These are too few for a pass.", "A lower arrangement may exist. A fragment that is no step's reactant has seldom had such a start.", "Of 161 random states and tops on covered faces, a search twice as long from another seed found one lower by over 0.1 eV for 29 (18%), by 1.12 eV at most, and only a higher one for 25. It found one for 1 of the 2 that had none.", "In 14 random cases with no spin in the narrower cells, VASP's r²SCAN+rVV10 gave the saddles' heights over their two ends within 0.008 eV of this program's on average (1.0% of their mean size), and 0.04 eV at worst."], "outcome": "On the lowest proposed path DFT found no saddle, and its products relaxed straight back to the reactants. The path may rise further, so the barrier is a lower bound for it. The top is no stationary point: DFT relaxed it with its reacting coordinates held where PET-MAD's path was highest, and with springs on any other bond within the adsorbate that was about to part.", "top_above_the_reactants_eV": {"covered": {"r²SCAN+rVV10": 1.81, "optB88-vdW": 2.13}, "clean": {"rev-vdW-DF2": 1.4, "r²SCAN+rVV10": 1.59, "optB88-vdW": 1.37, "RPBE": 1.36}}, "top_above_the_free_molecule_eV": {"covered": {"r²SCAN+rVV10": -3.92, "optB88-vdW": -2.77, "RPBE": -1.58, "signs": "agree"}, "clean": {"rev-vdW-DF2": -4.5, "r²SCAN+rVV10": -4.86, "optB88-vdW": -4.42, "RPBE": -3.53}}, "top_above_the_products_eV": {"covered": {"r²SCAN+rVV10": 0.54, "optB88-vdW": 0.89, "RPBE": 0.64}, "clean": {"rev-vdW-DF2": 1.17, "r²SCAN+rVV10": 1.36, "optB88-vdW": 1.17, "RPBE": 1.26}}, "reaction_energy_eV": {"covered": {"rev-vdW-DF2": 1.37, "r²SCAN+rVV10": 1.27, "optB88-vdW": 1.24, "RPBE": 1.43, "range": "0.19 eV, 14% of their mean size (0.13 eV without RPBE)", "signs": "agree"}, "clean": {"rev-vdW-DF2": 0.23, "r²SCAN+rVV10": 0.24, "optB88-vdW": 0.2, "RPBE": 0.11}}, "rates": {"about": "By transition-state theory, at kT/h over the highest in free energy of the top and the two sides, with no tunnelling, diffusion or count of equivalent paths. Where two fragments meet, a constant is per site, and is to be multiplied by both coverages. The adsorbate's atoms vibrate harmonically on a rigid slab, with imaginary modes and those under 50 cm⁻¹ raised to that, which understates the entropy of what is loosely bound. They leave out the layer's own vibrations and the entropy of its arrangements.", "°C": [200, 300, 400], "forward": {"rev-vdW-DF2_zero_point_change_to_the_top_eV": 0.0, "rev-vdW-DF2_prefactor_over_the_top_at_300_°C_per_s": "1.8e+12", "log10_rate_constant_per_s": {"rev-vdW-DF2": [-9.8, -5.9, -3.2], "r²SCAN+rVV10": [-7.0, -3.6, -1.3], "optB88-vdW": [-10.4, -6.4, -3.7], "RPBE": [-9.8, -5.9, -3.2], "range": [3.4, 2.8, 2.4], "range_without_RPBE": [3.4, 2.8, 2.4]}}, "backward": {"rev-vdW-DF2_zero_point_change_to_the_top_eV": 0.0, "rev-vdW-DF2_prefactor_over_the_top_at_300_°C_per_s": "2.6e+12", "log10_rate_constant_per_s": {"rev-vdW-DF2": [4.9, 6.2, 7.1], "r²SCAN+rVV10": [6.6, 7.6, 8.3], "optB88-vdW": [2.9, 4.6, 5.8], "RPBE": [5.6, 6.8, 7.6], "range": [3.7, 3.0, 2.5], "range_without_RPBE": [3.7, 3.0, 2.5]}}, "from_the_gas": {"about": "Of an ideal gas that is trapped at every collision, and then either leaves or takes this step, on 15 sites a nm². It assumes a free way to where the path begins, which may be a ready hole in the layer, so the real chance may be orders of magnitude lower.", "collisions_per_site_and_s_at_10_Pa": [5500.0, 5000.0, 4600.0], "log10_chance_per_collision_if_the_way_in_is_free": {"rev-vdW-DF2": [0.0, 0.0, 0.0], "r²SCAN+rVV10": [0.0, 0.0, 0.0], "optB88-vdW": [0.0, 0.0, 0.0], "RPBE": [0.0, 0.0, 0.0], "range": [0.0, 0.0, 0.0], "range_without_RPBE": [0.0, 0.0, 0.0]}}}, "in_rev-vdW-DF2": {"apart": {"WO2*": "W to 5 Si and 1 W; O to 1 Si (×2)", "WO*": "W to 4 Si and 1 W; O to 1 Si", "O*": "O to 1 Si and 1 W"}, "along_the_path": {"before": {"eV_against_the_top_on_the_structures_mesh": -1.43, "parting_W1–O3_Å": 2.19, "bonded": "W to 4 Si and 1 W; O to 1 Si; O to 1 Si and 1 W"}, "top": {"eV_against_the_top_on_the_structures_mesh": 0.0, "parting_W1–O3_Å": 3.75, "bonded": "W to 4 Si and 1 W; O to 1 Si; O to 2 Si and 1 W"}}, "at_the_top": {"bonds_to_the_slab_Å": {"W1–Si(s)": [2.41, 2.52, 2.55, 2.61], "W1–W(s)": [2.45], "O2–Si(s)": [1.69], "O3–Si(s)": [1.62, 1.92], "O3–W(s)": [2.17]}, "own_bonds_Å": {"W1–O2": 1.88}, "bader_charge_e": -2.2, "bader_charges_e": {"W1": 0.6, "O2": -1.26, "O3": -1.53}, "work_function_eV": {"the_layer_alone": 5.66, "with_it": 5.72}, "wavenumbers_cm-1": "138 175 196 262 288 423 577 700 752", "to_the_nearest_spectators_Å": ["O3–O(l) 2.42", "O3–O(l) 2.46", "O3–O(l) 2.65"], "structure_Å": "W1 0.00 0.00 -0.03; O2 0.24 -1.42 1.19; O3 -2.78 2.52 -0.01; Si(s) -0.83 0.68 -2.41; W(s) 1.69 -0.30 -1.78; Si(s) -2.02 -1.10 -1.14; Si(s) 1.30 1.97 0.43; Si(s) 1.23 -2.20 0.05; W(s) -1.64 2.97 -1.81; Si(s) -2.88 4.43 -0.15; Si(s) -3.76 1.22 -0.02; O(l) -1.20 4.35 0.10; O(l) -4.11 4.35 0.96; O(l) -4.83 1.38 1.23"}}, "doubts": ["The barrier to getting through the layer from the gas has no estimate here, and may be what limits this step.", "Some of these results are doubtful; see the notes after them."], "notes_on_the_results": {"doubts": ["WO2*, with the layer, moves an atom of the slab by about 2.01 Å, so it doesn't simply lie on the face as that was cut.", "In rev-vdW-DF2 1 of 4 starts of WO2* didn't stay as they were. The lowest of those bonded to a spectator, or changed or pushed off one, 1.26 eV above the given state.", "WO2* on the clean face moves distant atoms of the slab by up to 0.41 Å, so its energy may include a change of the face itself.", "WO*, with the layer, moves an atom of the slab by about 1.97 Å, so it doesn't simply lie on the face as that was cut.", "O*, with the layer, moves an atom of the slab by about 1.69 Å, so it doesn't simply lie on the face as that was cut.", "O* on the clean face moves distant atoms of the slab by up to 0.49 Å, so its energy may include a change of the face itself.", "The top, with the layer, moves an atom of the slab by about 1.75 Å, so it doesn't simply lie on the face as that was cut.", "Another path has a saddle in rev-vdW-DF2, at +1.70 eV from this top."]}, "run_times": ["a search for a fragment's layers with the learned potential PET-MAD (113 atoms): 4,256 s on 16 vCPUs (AMD EPYC).", "anneals by molecular dynamics, and relaxations with a learned potential, and not DFT (99 atoms): 131 s on one shared H100.", "relaxations with a learned potential, and not DFT (99 atoms): 2 s on one shared H100.", "rev-vdW-DF2 relaxation of a slab in our DFT code, 3 runs (99 atoms): 96 to 123 s each on 16 vCPUs (AMD EPYC).", "rev-vdW-DF2 single point on a slab in our DFT code, with a search for lower electronic states, 3 runs (99 to 102 atoms): 31 to 345 s each on 16 vCPUs (AMD EPYC, Intel Xeon).", "a search for a fragment's poses with the learned potential PET-MAD (87 atoms): 573 s on 16 vCPUs (AMD EPYC).", "a search for a step's saddles with the learned potential PET-MAD, 2 runs (87 to 102 atoms): 945 to 1,391 s each on 16 vCPUs (AMD EPYC, Intel Xeon).", "a search for a fragment's poses among spectators with the learned potential PET-MAD (102 atoms): 1,780 s on 16 vCPUs (Intel Xeon).", "rev-vdW-DF2 search for a saddle and its ends in our DFT code, with the learned potential PET-MAD choosing the steps (102 atoms): 3,625 s on 16 vCPUs (Intel Xeon).", "r²SCAN+rVV10 single point on a slab in our DFT code, with a search for lower electronic states, 2 runs (99 to 102 atoms): 131 to 160 s each on 16 vCPUs (AMD EPYC).", "optB88-vdW single point on a slab in our DFT code, with a search for lower electronic states, 2 runs (99 to 102 atoms): 43 to 53 s each on 16 vCPUs (AMD EPYC).", "RPBE single point on a slab in our DFT code, with a search for lower electronic states, 2 runs (99 to 102 atoms): 41 to 61 s each on 16 vCPUs (AMD EPYC, Intel Xeon).", "rev-vdW-DF2 force constants of an adsorbate by finite differences in our DFT code (102 atoms): 215 s on 16 vCPUs (AMD EPYC)."]}